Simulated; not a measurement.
{"formula": "WCrB2", "space_group": "Amm2", "property": "magnetic ordering temperature, exchange couplings and magnons", "method": {"name": "r²SCAN linear response, with a classical Monte Carlo", "program": "The DFT code and UppASD 6.0.2"}, "notes": ["The spins are turned slightly, with all the electrons free to relax, and the energy is mapped on E = −Σ J e·e over pairs of unit vectors, so a positive J favours parallel spins.", "The model leaves out anisotropy, which can hold a collinear order against a small gain.", "The Curie–Weiss temperature is much rougher than an ordering temperature, and can have the wrong sign where couplings compete.", "A coupling's neighbours are the number of such pairs that an atom of its first site has, on average.", "The values leave out spin–orbit coupling.", "The remaining notes are on the crystal's structure and ground state.", "r²SCAN puts the magnetic metals Cr, Fe and Co too low in energy beside many of their compounds, so one that has been made can seem unstable, most of all where that element is among its competing phases.", "r²SCAN can give a metal moments that are too large, or that the real one lacks, and can choose the wrong order."], "caution": "Some of these results are doubtful; see the notes after them.", "structure": {"cell": {"a": 2.997, "b": 3.134, "c": 8.119}, "sites": [["W", "2a", 0, 0, 0], ["Cr", "2b", 0.5, 0, 0.2907], ["B", "2a", 0, 0, 0.7146], ["B", "2b", 0.5, 0, 0.5891]], "relaxed_in": "r²SCAN", "starting_structure": "a calculated one from the Materials Project"}, "values": {"neel_temperature_K": null, "mean_field_temperature_K": null, "curie_weiss_temperature_K": 285, "model_keeps_the_order": false, "magnon_bandwidth_meV": null, "mean_spins_with_what_they_induce_μB": {"Cr": 1.47}, "chief_couplings": [{"pair": "Cr–Cr", "distance_Å": 3.0, "neighbours": 2, "spins": "opposed", "J_meV": -5.2}, {"pair": "Cr–Cr", "distance_Å": 3.13, "neighbours": 2, "spins": "parallel", "J_meV": 22.3}, {"pair": "Cr–Cr", "distance_Å": 4.34, "neighbours": 4, "spins": "opposed", "J_meV": -5.5}, {"pair": "Cr–Cr", "distance_Å": 4.35, "neighbours": 4, "spins": "parallel", "J_meV": 9.6}, {"pair": "Cr–Cr", "distance_Å": 5.28, "neighbours": 8, "spins": "opposed", "J_meV": -2.6}, {"pair": "Cr–Cr", "distance_Å": 5.99, "neighbours": 2, "spins": "parallel", "J_meV": 6.0}, {"pair": "Cr–Cr", "distance_Å": 6.9, "neighbours": 8, "spins": "opposed", "J_meV": 4.3}]}, "ground_state": {"method": "r²SCAN", "program": "dft", "energy_above_hull_meV_per_atom": 2, "magnetic_order": "antiferromagnetic"}, "notes_on_the_results": {"notes": ["With all its spins parallel, the crystal lies 65 meV per spin above this order in r²SCAN, which is far more than in the model. So its spins don't follow the model, and none of these values can be relied on.", "In this calculation it is a metal.", "All of one atom's couplings add up to: Cr +105 meV. In such a sum each counts as positive where it favours this order. The model fades them out between 12 and 24 Å, and each sum is of the faded ones, though the chief couplings are given whole. In the model, parallel spins lie 16 meV per spin above this order, with the structure held.", "Cooled in UppASD, the model ends in a spiral or canted state, 0.29 meV per spin below this order. That gain is 0.5% of the cooled state's energy. In that state the Cr–Cr pairs at 4.35 Å that are parallel in this order have a mean cosine of +0.62, and the Cr–Cr pairs at 6.90 Å that are opposed in this order have a mean cosine of −0.62.", "In a classical Monte Carlo (UppASD) the cooled state orders at 238 K, against 407 K in mean field. Since that state isn't the collinear order that was calculated, neither of its temperatures is given as a value. Couplings from small turns may not hold so far from the calculated order, so they suggest only that turning some spins would lower it.", "The response is on a k-mesh of 1,152 points, with a smearing of 0.1 eV.", "A metal's distant couplings converge slowly. In our test on 142 metals of up to 16 atoms, by the force theorem, a k-mesh 1.5 times as fine, with the couplings faded out by 36 Å, changed the mean-field temperature by a median 1%. It changed those stiffnesses and magnon speeds that we would give as values by a median 3%, and one in ten by over 14%, and it reversed the order's stability against small turns in 9 of the metals."]}, "run_times": {"this_property": ["r²SCAN single point (8 atoms, 240 k-points, spin-polarised, light settings): 11 s on 4 vCPUs (AMD EPYC).", "r²SCAN single point with exchange couplings (8 atoms, 1,152 k-points, spin-polarised): 8.3 min on 8 vCPUs (Intel Xeon).", "UppASD, classical Heisenberg Monte Carlo temperature scan with the model's ground state (2 spins and 1,502 couplings per cell, supercells of some thousands of spins): 12 min on 4 vCPUs (Intel Xeon).", "Together these used 1.9 vCPU-hours."]}}